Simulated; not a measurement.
{"formula": "Li7IrO6", "space_group": "R3", "property": "refractive index and optical absorption", "method": {"name": "r²SCAN by independent particles, moved to HSE06's gap, without excitons, local fields, phonons or spin–orbit coupling", "program": "dft", "known_error": "We have no test on magnets, and in our tests on 54 other crystals with direct gaps over 1.2 eV, it missed the refractive index measured below the gap by 3% on average."}, "notes": ["Spin–orbit coupling, which is left out, may change the gap and this spectrum.", "The onsets share the error of HSE06's gap. In our one test on a magnet of a 4d or 5d metal HSE06's gap was about 2 eV wider than the measured one, and in 44 magnetic insulators of 3d metals it missed by 0.7 eV on average.", "The remaining notes are on the crystal's structure and ground state.", "The magnetic orders were compared without spin–orbit coupling, which is strong on Ir, and can change which is lowest.", "r²SCAN can choose the wrong magnetic order, or give one to a crystal that really has none."], "caution": "Some of these results are doubtful; see the notes after them.", "values": {"refractive_index_at_long_wavelengths": 2.23, "electronic_permittivity": 4.98, "refractive_index_at_589_nm": 1.86, "refractive_index_at_589_nm_by_polarisation": {"across c": 1.71, "along c": 2.17}, "birefringence_at_long_wavelengths": 0.145, "birefringence_at_589_nm": 0.923, "abbe_number": null, "onset_of_direct_absorption_at_1_per_μm_eV": 1.65, "onset_above_band_gap_eV": 0.05, "onset_of_direct_absorption_at_10_per_μm_eV": 1.67, "direct_absorption_at_589_nm_per_μm": 12, "efficiency_of_an_ideal_solar_cell_0.5_μm_thick_by_direct_absorption_percent": 25.4}, "structure": {"cell": {"a": 5.52, "c": 14.197}, "sites": [["Li", "3a", 0, 0, 0], ["Li", "9b", 0.0102, 0.6229, 0.4564], ["Li", "9b", 0.0116, 0.2848, 0.5682], ["Ir", "3a", 0, 0, 0.3461], ["O", "9b", 0.0461, 0.3743, 0.0944], ["O", "9b", 0.0528, 0.7007, 0.9317]], "relaxed_in": "r²SCAN", "starting_structure": "a calculated one from the Open Quantum Materials Database"}, "ground_state": {"method": "r²SCAN", "program": "dft", "energy_above_hull_meV_per_atom": 34, "magnetic_order": "antiferromagnetic"}, "notes_on_the_results": {"notes": ["Every transition is moved up by 1.25 eV, which makes the least direct gap 1.65 eV, as in HSE06. The band gap in HSE06 is 1.60 eV, and without phonons nothing is absorbed between the two.", "The transition across r²SCAN's least direct gap is forbidden or nearly so: its Kane energy 2|p|²/m is under 0.01 eV. No transition at that point up to 3.0 eV higher has a mean Kane energy of 1 eV. But absorption is strong just above that gap, so the transition across the least direct gap doesn't describe the edge.", "The polarisations' onsets lie close together: their spread, from where one reaches 1 per μm to where all do, is 0.03 eV.", "Up to 9 eV, the mean ε₂, smoothed by 0.1 eV, has 5 peaks, of which the lowest in energy and the most prominent are 4.9 at 1.8 eV, 4.7 at 2.6 eV, 4.2 at 3.9 eV and 5.0 at 7.6 eV.", "Light of 589 nm lies above the direct gap, so the index there is the real part of a complex one, which we haven't tested and which can change fast with the wavelength. The mean index rises by 1.3496 from 656 to 486 nm, for an Abbe number of 0.6, which doesn't count, since the crystal absorbs at or near those wavelengths.", "Sunlight (AM1.5G) offers 25.6 mA/cm² above the band gap of 1.60 eV, of which a film 500 nm thick on a mirror, with no reflection at its front, absorbs 21.3 by direct transitions. With only the radiative loss of a perfect absorber with that gap, a film's efficiency would be 25.4%. That is as uncertain as the absorption near the edge.", "The shift exceeds the gap that it corrects, so the strength of the absorption near the edge is uncertain. Where that absorption is strong, the index is uncertain too, even at long wavelengths. In a magnet one shift for all transitions is crude, and those within an ion's own shell, which colour many such crystals, are missing. Its magnetic order, with its orbitals, has less symmetry than the given structure, and so adds to any difference between polarisations. Domains, or warmth, would average that part out. If p, d or f levels of Ir form a band edge, spin–orbit coupling mixes them, which can brighten a weak or forbidden transition, though not one that parity forbids.", "The order of its spins splits polarisations that the given structure makes alike, so the spread of the onsets is unsure, and the birefringence may owe something to that order.", "HSE06 can hold up moments and open a false gap in a compound of a 4d or 5d metal that is really a metal, as many ruthenates and molybdates are.", "The remaining notes are on the crystal's structure and ground state.", "In its magnetic order, a distortion strains the crystal by up to 1.8% and shifts atoms by up to 0.07 Å, which is averaged out in the structure that is given.", "Without a U, the gap in r²SCAN of a compound with moments on an open d shell can be several times too narrow.", "By the formula's charges, its Ir has four 5d electrons, and in an octahedron spin–orbit coupling usually leaves such an ion with no moment (J = 0). So the real crystal may well have no moments on Ir, and no order of them. In our tests K₂OsBr₆ and Ba₂YIrO₆ kept their moments even with the coupling, though both are really non-magnetic (Warzanowski et al., doi:10.1103/PhysRevB.108.125120, 2023; and Hammerath et al., arXiv:1707.06027, 2017)."]}, "run_times": {"this_property": ["HSE06 single point with band energies (28 atoms, 36 k-points, bands at 10 k-points, spin-polarised): 2.2 min on 16 vCPUs (Intel Xeon).", "r²SCAN single point with independent-particle optics (28 atoms, 150 k-points, 75-point k-mesh for the optics, 148 bands, k·p interpolation between the k-points, spin-polarised): 50 s on 16 vCPUs (AMD EPYC).", "r²SCAN single point with independent-particle optics (28 atoms, 150 k-points, 1 k-point for the optics, 42 empty bands, spin-polarised): 2.7 min on 16 vCPUs (Intel Xeon).", "Together these used 91 vCPU-minutes."]}}